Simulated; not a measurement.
{"property": "adsorption energy", "adsorbate": "acetone", "adsorbate_name": "acetone", "adsorbate_formula": "C3H6O", "surface": "bare Mo(110)", "series": ["Adsorption of aldehydes and ketones on bare Mo(110), changing the groups on the carbonyl", "Adsorption of acetone on the close-packed faces of bare metals, changing the metal", "Adsorption of acetone on the metals, nitrides and oxides that meet in selective deposition, changing the surface"], "definition": "The energy of the slab with one adsorbate, less those of the relaxed clean slab and the free adsorbate, so that a negative one means binding. It has no zero-point, thermal or spin–orbit term.", "method": "Plane-wave PAW DFT, with a dipole correction and Gaussian smearing of 0.2 eV, extrapolated to none. r²SCAN+rVV10 relaxed the slabs at a cutoff of 570 eV with a Γ-centred 3×3 mesh. rev-vdW-DF2 and vdW-DF2 each relaxed the lowest structure and its references again, with no search of its own (so a looser form may be lower in it) and with the slab scaled to its own lattice, at 510 eV (570 for vdW-DF2). The free adsorbate is in a box, at Γ with 0.01 eV of smearing, relaxed from a conformer that the learned potential OrbMol chose. The DFT code's cutoffs are the middle of a smooth edge, and its single points have its search for lower electronic states. The slab's runs have no spin.", "slab": "The slab was cut from the bulk crystal, with 4 atomic layers. The lowest 2 are held at the bulk's places. Its cell has 64 Mo, and one adsorbate on one side, which is 0.89 per nm².", "search": "The learned potential PET-MAD with D3 and another learned potential proposed poses from 240 starts and 48 further moves. DFT took a few steps in 10 trials, and went on to relax 3. The search was for the whole molecule, and didn't look for its reactions, whose products may lie much lower. Starts were put in contact, so a barrier may lie between the gas and a structure here.", "known_errors": "Against 16 measured energies of NH₃ and small organic molecules on Cu, Ag, Au and Pt, r²SCAN+rVV10 failed our check. It missed them by 0.22 eV on average (31% of their mean), always binding too strongly, and changes between like cases by 0.22 eV (42%). The other methods' errors in the energies were 11% in rev-vdW-DF2, 34% in vdW-DF2 and 55% in RPBE (4 cases). Against the RPA on its own structures, on Cu, Ru, Mo and TiN, r²SCAN+rVV10 bound molecules more strongly by 0.42 eV on average (44%, in 38 cases), and atoms and radicals by 0.45 eV (12%, in 17). rev-vdW-DF2 did so by 21% and 13%. In 70 random cases, two searches that were at least as thorough as this one differed by over 0.05 eV in five (by up to 1.2 eV, or about 50%), and in a sixth only one of them found a minimum with the molecule whole. So a lower structure is missed in a few per cent or more. In 25 cases, 1.3 to 2 times the area moved the energy by 0.02 eV on average (1%), and 0.19 at most. On ten metallic faces two more held layers moved CO's and O's energies by 0.06 eV on average (2%), and by 0.13 at most.", "adsorption_energy_eV": {"r²SCAN+rVV10": -2.15, "rev-vdW-DF2": -1.92, "vdW-DF2": -1.32}, "agreement": "The 3 functionals agree on the sign. They span 0.83 eV, or 39% of r²SCAN+rVV10's value.", "log10_of_the_desorption_rate_per_s": {"about": "Only an estimate, which takes the binding energy for the barrier. Its prefactor of 1e16 per second is assumed, and could be off by two or three powers of ten. Each 0.1 eV of error in the energy is about another, and r²SCAN+rVV10 mostly binds too strongly, so the true rate is probably higher, and may lie outside the range. A reaction may come first.", "150 °C": {"r²SCAN+rVV10": -10, "range_over_the_functionals": [-10, 0]}, "300 °C": {"r²SCAN+rVV10": -3, "range_over_the_functionals": [-3, 4]}}, "in_r²SCAN+rVV10": {"geometry": {"about": "A bond here is a distance within 0.4 Å of the sum of two covalent radii, or 0.3 Å with H.", "binding": "1 of its C is bonded to 1 Mo of the surface; its O is bonded to 3 Mo of the surface.", "bonds_to_the_surface": {"adsorbate C (which had bonds to 2 C and 1 O) to surface Mo": {"ang": [2.17], "bond_index_ICOBI": [0.57]}, "adsorbate O (which had bonds to 1 C) to surface Mo": {"ang": [2.14, 2.14, 2.25], "bond_index_ICOBI": [0.36, 0.34, 0.25]}}, "height_of_its_lowest_O_over_the_outermost_Mo_ang": 1.41, "its_most_changed_bonds_free_and_adsorbed_ang": {"C–O": [[1.21, 1.463]], "C–H": [[1.087, 1.113], [1.092, 1.099], [1.087, 1.093], [1.093, 1.099]]}, "angles_free_and_adsorbed_deg": {"at its bonded C": [[116.2, 121.9, 121.9], [110.3, 110.8, 112.5]]}, "largest_move_in_the_slab_but_for_H_ang": {"Mo": 0.12}, "shortest_distance_to_its_periodic_images_ang": 6.64}, "parts_of_the_energy_eV": {"straining_the_slab": 0.2, "straining_the_adsorbate": 2.58, "joining_the_two_in_those_shapes": -4.93}, "rVV10's_term_within_the_whole_eV": -0.43, "bader_charges_e": {"net_on_the_adsorbate's_atoms": -0.93, "at_its_closest_bonds_before_and_after": {"adsorbate C (which had bonds to 2 C and 1 O)": [1.08, 0.17], "adsorbate O (which had bonds to 1 C)": [-1.19, -1.15], "surface Mo": [-0.07, 0.34]}}, "dipole_of_the_free_adsorbate_debye": 3.07, "work_function_clean_and_covered_eV": [4.74, 4.16], "d_band_centre_of_the_clean_site_from_the_fermi_level_eV": {"Mo": -0.22}, "other_relaxed_structures": [{"binding": "Its O is bonded to 2 Mo of the surface.", "closest_bonds": ["adsorbate O (which had bonds to 1 C) to surface Mo, 2.19 Å", "adsorbate O (which had bonds to 1 C) to surface Mo, 2.19 Å"], "energy_from_the_same_zero_eV": -1.47}], "structure": {"about": "In Å, from the slab's nearest atom, with z along the outward normal.", "cell_ang": [[10.891, 0.0, 0.0], [-3.63, 10.268, 0.0], [0.0, 0.0, 28.0]], "adsorbate": ["C 0.14 2.28 2.80", "C 1.47 2.04 2.14", "C 2.61 2.03 3.12", "O 1.43 0.79 1.38", "H -0.06 1.53 3.58", "H 0.12 3.27 3.25", "H -0.74 2.20 2.13", "H 2.75 3.03 3.53", "H 3.55 1.72 2.65", "H 2.41 1.34 3.96"], "nearest_atoms_of_the_slab": ["Mo 0.00 0.00 0.00", "Mo 2.83 -0.08 0.00", "Mo 1.83 2.57 0.07", "Mo -0.97 2.62 -0.02", "Mo 4.55 2.56 -0.05", "Mo 0.92 1.25 -2.18", "Mo -3.62 2.54 -0.04", "Mo -2.66 -0.03 -0.04", "Mo 0.93 -2.60 -0.06", "Mo 5.45 -0.01 -0.05", "Mo -1.79 5.13 -0.04", "Mo 0.93 5.12 -0.05"]}}, "as_the_other_functionals_relaxed_it": {"rev-vdW-DF2": {"lattice_longer_by_percent": 0.1, "bond_from_its_C_to_Mo_ang": 2.19}, "vdW-DF2": {"lattice_longer_by_percent": 2.7, "bond_from_its_C_to_Mo_ang": 2.24}}, "orbital_levels_from_the_vacuum_eV": {"about": "An empty level within 1.2 eV of the vacuum is left out.", "r²SCAN+rVV10": {"free_adsorbate": {"highest_filled": -5.9, "lowest_empty": -1.28}}}, "runs_below": "They are those on the slab with its adsorbate, and any that ran out of memory. The references' had like inputs, and are left out with their warnings. The first steps were stopped after six on purpose, which the DFT code can call a failure.", "run_times": ["relaxations with a learned potential, and not DFT (74 atoms): 33 s on one shared H100.", "search for poses with the learned potential PET-MAD-S 1.6.0 and D3 (74 atoms): 679 s on 16 vCPUs (AMD EPYC).", "r²SCAN+rVV10 first steps from several poses in the DFT code, 3 runs (74 atoms): 1,200 to 2,285 s each on 8 vCPUs (AMD EPYC, Intel Xeon).", "r²SCAN+rVV10 relaxation, 2 runs (74 atoms): 151 to 641 s each on 8 vCPUs (AMD EPYC).", "run in the DFT code that needed more memory, 2 runs: 310 to 408 s each on 8 vCPUs (AMD EPYC).", "r²SCAN+rVV10 single point (74 atoms): 350 s on 16 vCPUs (AMD EPYC).", "r²SCAN+rVV10 single point (74 atoms): 312 s on 8 vCPUs (AMD EPYC).", "rev-vdW-DF2 relaxation (74 atoms): 390 s on 8 vCPUs (AMD EPYC).", "rev-vdW-DF2 single point (74 atoms): 169 s on 8 vCPUs (AMD EPYC).", "vdW-DF2 relaxation (74 atoms): 639 s on 8 vCPUs (AMD EPYC).", "vdW-DF2 single point (74 atoms): 99 s on 16 vCPUs (AMD EPYC)."]}